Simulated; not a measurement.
{"formula": "YTiS3", "space_group": "Pnma", "property": "orbital make-up of the electronic states", "method": {"name": "r²SCAN, with Löwdin's projections of the states", "program": "our DFT code", "known_error": "In our tests on 61 crystals, our DFT code and VASP agreed within 0.05 eV on a centre and 1 point on a share nine times in ten, but another choice of orbitals often changes a share by 10 to 60% of itself, and typically moves a centre by 0.1 eV, or by 0.3 for an early metal's d and 0.7 for a metal's p."}, "notes": ["Our DFT code projects the states on free atoms' orbitals, made orthogonal by Löwdin's method, and our own script averages over energy, so counts and shares are approximate.", "A shell's centre is the mean energy of the middle 80% of its filled states, over all its element's atoms, and its marks are the means around their 10% and 90% points. Its count includes its share of the bonds, so a formally empty shell has one too.", "Energies are from the Fermi level, and states are counted down to −17 eV. A shell may have gaps between its marks, so its centre is a mean and needn't be a level. Weight in a distant band can pull a mark far out, and the centre too.", "Densities of states are of both spins, and are converged to about 5%, except beside narrow peaks and in dips. Those at the Fermi level are averaged over about 0.1 eV, so beside a steep edge they take in its tail.", "The rest of the states lies in shells that aren't named, such as most elements' outer s, or in no orbital, as between the atoms. Most metals' empty p shells aren't projected on, so their neighbours' counts and shares take in part of that weight.", "The d shell of Y is wide enough to take in part of the neighbours' states, so its weight in the filled states and at the Fermi level can be too high.", "The remaining notes are on the crystal's structure and ground state.", "Without a U, r²SCAN can turn an insulating sulfide or selenide with moments into a metal, as r²SCAN did GaV₄S₈ in our tests, though most such metals had no gap in HSE06 either.", "r²SCAN can give a metal moments that are too large, or that the real one lacks, and can choose the wrong order."], "structure": {"cell": {"a": 6.927, "b": 9.194, "c": 6.226}, "sites": [["Y", "4c", 0.1026, 0.25, 0.4532], ["Ti", "4a", 0, 0, 0], ["S", "4c", 0.4614, 0.25, 0.6369], ["S", "8d", 0.1863, 0.5625, 0.6747]], "relaxed_in": "r²SCAN", "starting_structure": "a calculated one from the Alexandria database"}, "values": {"filled_shells": {"Y 4d": {"electrons_per_atom": 1.8, "centre_eV": null, "lower_mark_eV": null, "upper_mark_eV": -2.4}, "Ti 3d": {"electrons_per_atom": 2.7, "centre_eV": -3.03, "lower_mark_eV": null, "upper_mark_eV": -0.2}, "S 3p": {"electrons_per_atom": 4.7, "centre_eV": -3.85, "lower_mark_eV": -5.6, "upper_mark_eV": -2.2}}, "states_at_the_fermi_level_per_eV_per_atom": 0.15, "mean_states_per_eV_per_atom_in_ranges_from_the_fermi_level": {"−1.5 to 0 eV": 0.13, "−0.3 to 0 eV": 0.34, "0 to 0.3 eV": 0.14, "0 to 1.5 eV": 0.56}, "shares_at_the_fermi_level_percent": {"Ti 3d": 77, "S 3p": 15, "Y 4d": 4, "the rest": 3}, "states_at_the_fermi_level_per_eV_per_atom_of_its_element": {"Y 4d": 0.032, "Ti 3d": 0.56, "S 3p": 0.037}}, "ground_state": {"method": "r²SCAN", "program": "our DFT code", "energy_above_hull_meV_per_atom": 43, "magnetic_order": "ferromagnetic"}, "notes_on_the_results": {"notes": ["Part of Y 4d lies far down, among the s bands, which pull its lower mark down to −13.4 eV, and can pull its centre too, which comes out at −5.13 eV, so neither is given as a value.", "Part of Ti 3d lies far down, among the s bands, which pull its lower mark down to −7.6 eV, so that isn't given as a value.", "Within 1.5 eV of the Fermi level the density of states, per eV and atom and averaged over about 0.1 eV, is highest (1.03) at +0.75 eV. It stays above half of that from +0.33 to +1.18 eV. Unaveraged, it is under 0.002, as in a gap or a very light band, from about −1.37 to −0.72 eV."]}, "run_times": {"this_property": ["Our DFT code, r²SCAN single point with density of states (20 atoms, 120 k-points, 770-point k-mesh for the density of states, spin-polarised): 1.8 min on 16 vCPUs (Intel Xeon)."]}}